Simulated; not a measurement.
{"material": "amorphous SiO₂/largely crystalline HfO₂ with an oxide layer of 50% Al and 50% Y", "family": "dipole layers between amorphous silica and largely crystalline hafnia", "design": {"dopant": "Y", "codopant": "Al", "share": 50}, "added_cations_1e14_per_cm2": {"Al": 3.63, "Y": 3.63}, "method": "Learned potentials made this structure. NEP89 quenched the two films, and PET-MAD relaxed them, and then, with every mass set to 25 u, melted the middle of the stack at 5000 K, held it at 3200 K for 4.5 ps, cooled it to 1400 K in 9 ps and then to 100 K, and relaxed it. r²SCAN at 500 eV (PAW, Γ point, dipole correction) then relaxed it for up to 12 steps, towards 0.12 eV/Å. Atoms tagged 0 stayed where the potentials put them, and those tagged 2 moved as one body. The undoped stacks' and crystalline oxides' values were calculated beforehand in the DFT code, with the same PAW files. A threshold shift is the vacuum step of a blank, which is the same stack with a layer of HfO₂, less this stack's.", "check_against_measurements": "This method missed its check: for six elements, differences between mean shifts were 0.32 V off, where 0.25 was allowed and predicting no change gives 0.44. That supports a large change's direction, and not its size. The other quantities are unchecked. Measured with Al alone, in other stacks: +40 mV for each 10¹⁴/cm² (Suarez-Segovia et al., IEEE Electron Device Letters), and +0.12 V for 0.56 nm of its oxide (Zheng et al., IEEE Transactions on Electron Devices, 2022). Measured with Y alone, in other stacks: −0.14 V for 0.1 nm of its oxide, and −0.22 V for 0.7 nm (Zheng et al., IEEE Transactions on Electron Devices, 2022).", "limits": "There is no silicon channel, gate metal or fixed charge, and the layer was put at the interface by hand. The potentials have no explicit long-range electrostatics. PET-MAD's energies favour large dipoles more than r²SCAN's do, so it probably exaggerates differences between layers. The slab's free faces can set its gap. The melt's height is fixed by an assumed volume for each oxide, which the added thickness mostly repeats.", "note": "This is one small glass. Its step scatters from glass to glass by 0.6 to 1.2 V, depending on the layer, so only the mean of many is a prediction. A state's shares are as the DFT code divides it among the atoms, and another division would give other shares.", "zero_of_the_shifts": "The blank only adds HfO₂ to HfO₂, which should shift nothing, yet its vacuum step lies 0.26 ± 0.05 V from that of the stack with no layer, for an unknown cause. So the zero of these shifts is unsure by about that much, and those from the blank were mostly more negative than the measured ones. This layer's mean shift is negative from the blank and positive from the stack with no layer, so the calculation doesn't show which way it moves a threshold.", "threshold_shift_of_all_cells_V": {"mean": -0.181, "standard_error": 0.07, "cells": 128, "mean_from_the_stack_with_no_layer": 0.084}, "r2SCAN": {"vacuum_step_hafnia_less_silica_eV": -2.305, "slab_gap_eV": 3.788, "highest_filled_state_shares": {"O": 0.95, "Si": 0.03, "Hf": 0.0, "Y": 0.01, "Al": 0.0}, "lowest_empty_state_shares": {"O": 0.38, "Si": 0.0, "Hf": 0.62, "Y": 0.0, "Al": 0.0}, "threshold_shift_V": 1.298, "largest_force_left_eV_per_angstrom": 0.108, "dopants": {"Al": {"effective_coordination_number": 4.17, "oxygen_bond_angstrom": 1.805, "share_of_its_oxygens_on_Si": 0.12, "share_of_its_oxygens_on_Hf": 0.88}, "Y": {"effective_coordination_number": 4.65, "oxygen_bond_angstrom": 2.215, "share_of_its_oxygens_on_Si": 0.35, "share_of_its_oxygens_on_Hf": 0.65}}, "Si_O_Si_bridges": 42, "oxygens_on_one_Si": 12, "O_O_bonds": 0}, "structure_from_the_learned_potentials": {"cell_angstrom": [10.5, 10.5, 29.0], "elements": "O Si O Si O O O O O O Si O Si O O O O Si O Si O O O Si O O Si O O O O Si Si Si O O Si O Si O O O O O O O Si Si Si O Si O Si Si O Si O O O O Si O Si Si O O O O O O Si O O Hf O O Hf Hf Hf Hf O Hf O O Hf O Hf Hf Hf Hf O Hf O O O Hf O O Hf Hf O O O O O O O O O O O Hf Hf O O O O O Hf O Hf Hf O Hf Hf O O O Hf O O O O O O O Hf O O O O O O O O O O Y Al Y O Al O O Al O Y O O O O Y Al O", "tags": "01110011101001001010010001100110000011100011000111010000011110111111101121121222211212222111122112211222212212121121222121121112222112111112121111111111111111111111", "positions_angstrom": [[3.092, 1.121, 7.634], [7.36, 0.242, 12.827], [3.028, 6.266, 10.255], [6.035, 0.081, 10.077], [2.183, 6.984, 5.842], [3.866, 6.94, 7.883], [1.672, 2.237, 9.638], [10.132, 7.724, 10.427], [2.884, 1.038, 11.628], [9.058, 6.115, 8.552], [3.069, 10.184, 10.683], [5.565, 9.463, 7.475], [1.804, 0.98, 8.599], [7.564, 6.198, 11.205], [3.583, 2.873, 5.82], [0.832, 9.074, 6.481], [8.722, 1.594, 10.27], [8.568, 6.41, 7.041], [1.937, 10.179, 9.529], [7.041, 9.083, 8.037], [3.903, 4.361, 8.117], [8.161, 9.352, 12.903], [1.005, 6.893, 8.154], [4.42, 4.039, 6.602], [9.868, 6.897, 6.152], [4.761, 7.15, 12.088], [0.298, 4.577, 11.695], [9.535, 0.22, 5.473], [8.294, 2.97, 8.102], [2.662, 6.372, 18.12], [4.482, 10.279, 9.947], [8.001, 0.454, 6.006], [0.483, 0.132, 6.208], [3.167, 1.306, 6.028], [6.786, 10.088, 5.268], [8.024, 4.979, 6.419], [5.371, 6.066, 13.12], [5.74, 4.738, 12.268], [6.487, 5.1, 10.804], [7.524, 7.674, 7.283], [7.779, 2.079, 5.827], [0.487, 0.898, 7.654], [6.911, 9.255, 9.639], [1.535, 5.871, 15.357], [7.997, 10.326, 7.535], [5.934, 3.531, 6.809], [3.774, 6.914, 6.239], [7.605, 2.437, 9.457], [1.673, 2.083, 11.264], [9.716, 10.421, 15.534], [7.532, 3.424, 6.751], [2.916, 8.794, 11.414], [3.947, 5.738, 8.99], [5.308, 9.598, 5.878], [4.627, 8.132, 5.527], [0.841, 7.464, 6.63], [4.285, 0.281, 5.461], [6.382, 1.397, 9.198], [9.518, 3.587, 11.761], [8.369, 1.521, 12.86], [9.367, 1.997, 11.691], [4.343, 5.45, 5.774], [10.415, 6.567, 9.366], [3.203, 7.22, 11.588], [7.054, 3.673, 10.311], [0.404, 10.104, 18.028], [1.628, 3.599, 11.896], [5.431, 5.626, 9.685], [7.906, 6.704, 18.1], [1.712, 0.873, 5.396], [0.565, 10.123, 16.297], [0.4, 5.266, 10.248], [3.778, 3.068, 21.726], [6.645, 8.337, 18.518], [10.43, 8.225, 19.592], [8.979, 8.314, 23.68], [1.419, 8.02, 18.1], [10.275, 3.063, 23.308], [2.364, 8.316, 22.207], [5.027, 3.064, 23.31], [6.499, 10.064, 21.918], [6.866, 1.259, 18.213], [6.322, 0.396, 11.621], [9.028, 6.563, 21.722], [9.398, 10.0, 19.586], [8.978, 1.316, 23.68], [10.275, 6.563, 23.308], [10.277, 10.063, 23.309], [7.612, 1.314, 22.204], [10.167, 5.763, 14.909], [2.569, 8.284, 20.038], [3.808, 3.226, 19.604], [10.369, 5.622, 12.885], [9.027, 10.062, 21.723], [3.73, 8.316, 23.683], [5.412, 6.518, 15.839], [6.542, 0.301, 14.205], [3.729, 4.82, 23.684], [2.363, 4.817, 22.208], [4.005, 6.555, 19.619], [6.095, 8.585, 16.426], [0.92, 4.814, 23.73], [3.729, 1.317, 23.683], [8.979, 4.815, 23.681], [1.25, 6.566, 21.919], [7.954, 8.373, 20.107], [9.029, 3.064, 21.722], [6.172, 8.313, 23.728], [7.888, 1.286, 19.987], [6.501, 3.063, 21.919], [5.346, 2.577, 18.485], [5.027, 10.063, 23.309], [1.348, 1.574, 18.165], [8.084, 9.933, 18.007], [6.171, 1.313, 23.731], [2.56, 4.911, 20.138], [1.25, 3.064, 21.921], [1.25, 10.066, 21.92], [7.614, 4.814, 22.205], [5.626, 10.276, 18.707], [2.362, 1.315, 22.209], [9.301, 6.461, 19.519], [0.015, 1.337, 19.827], [7.612, 8.314, 22.205], [3.915, 9.832, 19.617], [3.805, 7.888, 15.41], [7.991, 3.165, 18.131], [3.778, 10.065, 21.725], [5.026, 6.563, 23.308], [6.499, 6.563, 21.918], [3.779, 6.567, 21.724], [7.994, 4.818, 20.11], [4.661, 0.582, 16.107], [0.921, 8.314, 23.732], [0.23, 6.316, 17.936], [2.91, 1.243, 19.763], [9.324, 3.046, 19.656], [5.034, 4.828, 19.826], [3.281, 9.239, 17.784], [0.921, 1.313, 23.732], [5.325, 6.706, 17.955], [6.171, 4.813, 23.73], [2.296, 3.422, 18.194], [9.167, 4.194, 15.522], [4.235, 5.663, 14.276], [0.332, 1.332, 11.808], [10.26, 2.584, 17.598], [6.555, 4.789, 18.305], [2.753, 6.718, 14.49], [8.008, 9.194, 15.203], [7.493, 1.726, 16.276], [1.465, 5.048, 18.617], [5.178, 8.211, 19.971], [1.116, 8.61, 16.174], [4.356, 9.372, 16.329], [5.881, 4.612, 16.211], [5.678, 2.06, 15.167], [9.157, 7.409, 14.624], [2.271, 6.832, 12.825], [0.009, 4.638, 19.634], [6.48, 6.751, 14.112], [8.947, 7.419, 12.176], [8.86, 2.874, 16.558], [1.639, 0.847, 16.321]]}, "structure_after_r2SCAN": {"cell_angstrom": [10.5, 10.5, 29.0], "elements": "O Si O Si O O O O O O Si O Si O O O O Si O Si O O O Si O O Si O O O O Si Si Si O O Si O Si O O O O O O O Si Si Si O Si O Si Si O Si O O O O Si O Si Si O O O O O O Si O O Hf O O Hf Hf Hf Hf O Hf O O Hf O Hf Hf Hf Hf O Hf O O O Hf O O Hf Hf O O O O O O O O O O O Hf Hf O O O O O Hf O Hf Hf O Hf Hf O O O Hf O O O O O O O Hf O O O O O O O O O O Y Al Y O Al O O Al O Y O O O O Y Al O", "tags": "01110011101001001010010001100110000011100011000111010000011110111111101121121222211212222111122112211222212212121121222121121112222112111112121111111111111111111111", "positions_angstrom": [[3.092, 1.121, 7.634], [7.391, 0.028, 12.864], [3.037, 6.201, 10.287], [6.042, -0.005, 10.11], [2.183, 6.984, 5.842], [3.866, 6.94, 7.883], [1.688, 2.21, 9.652], [10.19, 7.599, 10.479], [2.892, 0.922, 11.626], [9.058, 6.115, 8.552], [3.063, 10.069, 10.678], [5.565, 9.463, 7.475], [1.804, 0.98, 8.599], [7.577, 6.06, 11.234], [3.583, 2.873, 5.82], [0.832, 9.074, 6.481], [8.686, 1.45, 10.208], [8.568, 6.41, 7.041], [1.958, 10.148, 9.501], [7.041, 9.083, 8.037], [3.903, 4.361, 8.117], [8.152, 9.104, 12.967], [1.005, 6.893, 8.154], [4.42, 4.039, 6.602], [9.868, 6.897, 6.152], [4.709, 7.032, 12.227], [0.28, 4.397, 11.625], [9.535, 0.22, 5.473], [8.294, 2.97, 8.102], [2.827, 5.79, 18.182], [4.502, 10.122, 9.998], [8.001, 0.454, 6.006], [0.483, 0.132, 6.208], [3.167, 1.306, 6.028], [6.786, 10.088, 5.268], [8.024, 4.979, 6.419], [5.305, 5.826, 13.125], [5.654, 4.599, 12.152], [6.473, 5.016, 10.758], [7.524, 7.674, 7.283], [7.779, 2.079, 5.827], [0.487, 0.898, 7.654], [6.94, 9.2, 9.637], [1.493, 5.449, 15.308], [7.997, 10.326, 7.535], [5.934, 3.531, 6.809], [3.774, 6.914, 6.239], [7.588, 2.354, 9.424], [1.685, 1.958, 11.262], [9.834, 9.903, 15.613], [7.532, 3.424, 6.751], [2.863, 8.69, 11.438], [3.947, 5.738, 8.99], [5.308, 9.598, 5.878], [4.627, 8.132, 5.527], [0.841, 7.464, 6.63], [4.285, 0.281, 5.461], [6.338, 1.324, 9.225], [9.517, 3.384, 11.673], [8.462, 1.256, 12.837], [9.373, 1.79, 11.621], [4.343, 5.45, 5.774], [10.434, 6.491, 9.359], [3.171, 7.124, 11.652], [7.036, 3.592, 10.268], [0.519, 9.536, 18.093], [1.611, 3.456, 11.918], [5.451, 5.635, 9.655], [8.068, 6.127, 18.196], [1.712, 0.873, 5.396], [0.672, 9.548, 16.366], [0.39, 5.135, 10.2], [3.984, 2.472, 21.806], [6.8, 7.766, 18.583], [10.593, 7.662, 19.677], [9.185, 7.719, 23.761], [1.565, 7.448, 18.186], [10.481, 2.468, 23.389], [2.57, 7.72, 22.288], [5.233, 2.468, 23.39], [6.705, 9.468, 21.998], [7.04, 0.686, 18.288], [6.365, 0.241, 11.659], [9.234, 5.967, 21.803], [9.55, 9.424, 19.652], [9.184, 0.721, 23.76], [10.481, 5.967, 23.388], [10.483, 9.467, 23.39], [7.818, 0.718, 22.285], [10.129, 5.345, 14.878], [2.748, 7.683, 20.126], [3.99, 2.64, 19.665], [10.344, 5.381, 12.86], [9.233, 9.467, 21.803], [3.936, 7.721, 23.764], [5.414, 6.018, 15.878], [6.579, 0.092, 14.242], [3.935, 4.225, 23.765], [2.569, 4.221, 22.289], [4.177, 5.973, 19.682], [6.167, 8.077, 16.51], [1.126, 4.218, 23.811], [3.935, 0.721, 23.763], [9.185, 4.22, 23.761], [1.456, 5.97, 22.0], [8.12, 7.797, 20.181], [9.235, 2.468, 21.802], [6.378, 7.717, 23.809], [8.065, 0.714, 20.069], [6.707, 2.468, 22.0], [5.516, 2.023, 18.511], [5.233, 9.467, 23.39], [1.503, 0.997, 18.218], [8.226, 9.365, 18.071], [6.377, 0.718, 23.811], [2.75, 4.326, 20.214], [1.456, 2.468, 22.001], [1.456, 9.47, 22.001], [7.82, 4.218, 22.285], [5.795, 9.727, 18.849], [2.568, 0.72, 22.289], [9.466, 5.877, 19.608], [0.195, 0.76, 19.887], [7.818, 7.719, 22.286], [4.083, 9.256, 19.706], [3.838, 7.441, 15.523], [8.164, 2.607, 18.209], [3.984, 9.469, 21.805], [5.232, 5.967, 23.389], [6.705, 5.968, 21.998], [3.985, 5.971, 21.805], [8.166, 4.234, 20.185], [4.802, 0.087, 16.299], [1.127, 7.718, 23.813], [0.402, 5.73, 18.08], [3.09, 0.667, 19.854], [9.497, 2.468, 19.729], [5.216, 4.249, 19.867], [3.403, 8.697, 17.895], [1.127, 0.718, 23.813], [5.482, 6.144, 18.005], [6.377, 4.217, 23.811], [2.472, 2.841, 18.27], [9.248, 3.727, 15.618], [4.192, 5.308, 14.267], [0.348, 1.149, 11.724], [10.428, 2.021, 17.644], [6.716, 4.233, 18.324], [2.72, 6.381, 14.532], [8.018, 8.858, 15.235], [7.64, 1.19, 16.37], [1.64, 4.463, 18.71], [5.35, 7.622, 20.037], [1.211, 8.029, 16.267], [4.452, 8.887, 16.435], [5.89, 4.072, 16.224], [5.718, 1.695, 15.424], [9.135, 7.027, 14.714], [2.244, 6.696, 12.889], [0.201, 4.035, 19.746], [6.443, 6.368, 14.172], [9.005, 7.225, 12.194], [9.019, 2.349, 16.616], [1.781, 0.244, 16.392]]}, "run_times": ["melt and quench of 2 cells with the learned potential PET-MAD, 64 runs (164 atoms): 1,967 to 5,320 s each on 4 vCPUs (AMD EPYC, Intel Xeon).", "r²SCAN relaxation, 128 runs (164 atoms): 101 to 835 s each on 16 vCPUs (AMD EPYC, Intel Xeon).", "HSE06 single point, 4 runs (164 atoms): 487 to 615 s each on 16 vCPUs (AMD EPYC)."]}